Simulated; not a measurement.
{"formula": "Tl4HgU3O12", "space_group": "Im-3m", "property": "relaxed structure and formation energy", "method": {"name": "r²SCAN", "program": "dft", "known_error": "On compounds of Pa to Cm in our tests, with or without rVV10, it missed over 50 measured formation enthalpies by 0.07 to 0.08 eV per atom and 147 volumes by 2.2% on average. Its competing phases and elements may have used any of our builds. Put on one zero, their energies agreed within 0.13 meV per atom in nine of ten, but about one magnetic run in fifty ended in another state."}, "notes": ["A learned potential took the relaxation's first steps, and DFT finished it. No distortion of lower symmetry was looked for, except any that an order of spins or orbitals brings, so the crystal may be unstable against one.", "The values with spin–orbit coupling rest on a further run, with no atom moved. All the others leave it out. With Pa to Cm we haven't tested the coupling's effect on the formation energy against measurement, and it can differ much between functionals and between programs.", "The hull is built from a list of measured and predicted phases of these elements, in the same method. Most of those were relaxed by a learned potential and then loosely by DFT, which in a few left the potential's cell as it was.", "In our tests the cohesive energies of Th to Cm missed by up to 1 eV per atom.", "Without spin–orbit coupling, which lowers free atoms of Tl, Pb, Bi and Po, the cohesive energy is too high.", "A label such as O1 counts that element's sites, in the structure's order.", "Our list of phases has no other structure of this formula, so none was compared.", "Uranium has no stable isotope, so this crystal is radioactive.", "Where empty 5f levels set the gap, that in r²SCAN can be far narrower than a hybrid functional's, and we haven't tested it against measurement.", "With spin–orbit coupling a gap in r²SCAN is usually too narrow, so it needn't be nearer the real one than the gap without."], "caution": "Some of these results are doubtful; see the notes after them.", "structure": {"cell": {"a": 8.677}, "sites": [["Tl", "8c", 0.25, 0.25, 0.25], ["Hg", "2a", 0, 0, 0], ["U", "6b", 0, 0.5, 0.5], ["O", "12d", 0.25, 0, 0.5], ["O", "12e", 0.2758, 0, 0]], "relaxed_in": "r²SCAN", "before_relaxation": {"source": "a calculated one from the Alexandria database", "space_group": "Im-3m", "cell": {"a": 8.763}, "sites": [["Tl", "8c", 0.25, 0.25, 0.25], ["Hg", "2a", 0, 0, 0], ["U", "6b", 0, 0.5, 0.5], ["O", "12d", 0.25, 0, 0.5], ["O", "12e", 0.2764, 0, 0]]}}, "values": {"formation_energy_eV_per_atom": -2.289, "energy_above_hull_meV_per_atom": 14, "cohesive_energy_eV_per_atom": 5.25, "band_gap_eV": 1.84, "density_g_per_cm3": 9.78, "volume_Å3_per_atom": 16.33, "magnetic_order": "none", "formation_energy_with_spin_orbit_eV_per_atom": -2.282, "band_gap_with_spin_orbit_eV": 1.52, "dimensions_of_bonding": 3, "is_polar": false, "nearest_neighbours_Å": {"U–O": 1.95, "Hg–O": 2.39, "Tl–O": 3.07}, "neighbours": {"Tl": "12 O (6 at 3.07 and 6 at 3.08 Å) [TlO₁₂ cuboctahedron]", "Hg": "6 O at 2.39 Å [HgO₆ octahedron]", "U": "6 O (2 at 1.95 and 4 at 2.17 Å) [UO₆ octahedron, uneven bonds]", "O1": "2 U at 2.17 Å (180° apart) and 4 Tl at 3.07 Å", "O2": "1 U at 1.95 Å, 1 Hg at 2.39 Å and 4 Tl at 3.08 Å"}, "shortest_distances_of_other_pairs_Å": {"Tl–Hg": 3.76, "Tl–U": 3.76}, "lowest_mixture_of_other_formulas": [{"formula": "Tl2U2O7", "space_group": "Imma", "share_of_atoms": 0.55, "formation_energy_eV_per_atom": -2.669, "structure_is_by_analogy": true}, {"formula": "Tl2UO4", "space_group": "Cmce", "share_of_atoms": 0.35, "formation_energy_eV_per_atom": -2.272, "structure_is_from": "our own calculations"}, {"formula": "HgO", "space_group": "Pnma", "share_of_atoms": 0.1, "formation_energy_eV_per_atom": -0.403, "structure_is_from": "the Materials Project"}], "energy_above_that_mixture_meV_per_atom": 14}, "notes_on_the_results": {"notes": ["Through its 12 O, Tl shares faces with 6 Tl, 2 Hg and 6 U, and corners with 12 Tl. Through its 6 O, Hg shares faces with 8 Tl, and corners with 6 U. Through its 6 O, U shares faces with 8 Tl, and corners with 2 Hg and 4 U (U–O–U 180°).", "The formation energy is relative to hcp Tl, solid Hg, α-U and O₂ molecules.", "No moments survive from a start with parallel spins.", "Whether the band gap is direct is left open, since the calculated cell is nearly 4 copies of a smaller one, whose bands it folds together."]}, "run_times": {"relaxation_and_ground_state": ["The learned potential PET-OMat, first guess at the structure, which DFT may not use (20 atoms): 7 s on 4 vCPUs (Intel Xeon).", "r²SCAN single point, 3 runs (20 atoms): from 15 s (3×3×3 k-mesh) to 20 s (3×3×3 k-mesh, spin-polarised) on 4 vCPUs (Intel Xeon), summing to 51 s.", "r²SCAN relaxation (20 atoms, 3×3×3 k-mesh, 5 steps): 54 s on 4 vCPUs (Intel Xeon).", "r²SCAN single point with band energies, 2 runs (20 atoms, 3×3×3 k-mesh): 12 s (bands at 4 k-points) and 19 s (bands at 20 k-points) on 4 vCPUs (Intel Xeon).", "r²SCAN+SOC single point with band energies, 2 runs (20 atoms, 3×3×3 k-mesh): 5 s (with a search for the band edges over many further k-points) and 24 s (bands at 9 k-points) on 16 vCPUs.", "Together these used 17 vCPU-minutes."]}}